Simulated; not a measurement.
{"formula": "InVO4", "space_group": "Cmcm", "property": "relaxed structure and ground state", "method": {"name": "AM05", "program": "VASP 6.6.1", "in_general": "The crystal is relaxed with density functional theory in VASP, a plane-wave PAW code, using AM05, a GGA functional, with spin. DFT starts from a learned potential's guess (PET-MAD or PET-OMat) where that lies near the starting structure, and from the starting structure too where the guess goes far. A few collinear magnetic orders are tried wherever a moment survives, and the relaxation keeps the starting symmetry unless such an order lowers it. All this is at 0 K, for perfectly ordered crystals, without zero-point energy, spin–orbit coupling, a Hubbard U or long-range dispersion forces. VASP gives the energies, forces and stresses, and our own optimiser moves the atoms and the cell, with the stress corrected for the finite cutoff."}, "structure": {"cell": {"a": 5.738, "b": 8.611, "c": 6.665}, "sites": [["In", "4a", 0, 0, 0], ["V", "4c", 0, 0.3572, 0.25], ["O", "8f", 0, 0.2454, 0.0476], ["O", "8g", 0.2429, 0.9721, 0.25]], "relaxed_in": "AM05", "starting_structure": "a measured one from the Crystallography Open Database", "before_relaxation": {"space_group": "Cmcm", "cell": {"a": 5.765, "b": 8.542, "c": 6.592}, "sites": [["In", "4a", 0, 0, 0], ["V", "4c", 0, 0.3626, 0.25], ["O", "8f", 0, 0.2503, 0.0434], ["O", "8g", 0.2407, 0.9787, 0.25]]}}, "values": {"volume_Å3_per_atom": 13.72, "density_g_per_cm3": 4.63, "band_gap_eV": 3.15, "least_direct_gap_eV": 3.16, "magnetic_order": "none"}, "measured": ["Measured at an unlisted temperature: a = 5.765 Å, b = 8.542 Å and c = 6.592 Å (Touboul and Tolédano, Acta Crystallographica B 36, 240, 1980; COD 2106117). The relaxed volume is 1.4% larger. In the measured cell, the relaxed fractional coordinates put every atom within 0.06 Å of its measured place."], "notes_on_the_results": {"notes": ["Relaxed InVO₄: space group Cmcm, 12 atoms in the primitive cell, 13.72 Å³ per atom, 4.63 g/cm³", "Neighbours: In has 6 O (2 at 2.14 and 4 at 2.19 Å) [InO₆ octahedron, angles 79 to 101°]. V has 4 O (2 at 1.66 and 2 at 1.78 Å) [VO₄ tetrahedron]. O1 has 1 V at 1.66 Å and 1 In at 2.14 Å (V–O–In 134°). O2 has 1 V at 1.78 Å and 2 In at 2.19 Å. The shortest In–In distance is 3.33 Å and In–V 3.50 Å.", "Elemental O couldn't be calculated in AM05, so there is no formation energy.", "Magnetism: no moments survive from a start with parallel spins.", "Band gap (AM05): 3.15 eV, indirect, from Γ to a point near k = (0.24, 1, 0). The least direct gap is 3.16 eV, at the zone-boundary point k = (0, 1, 0). Here k is in the reciprocal axes of the conventional cell."]}, "run_times": {"this_calculation": ["VASP, AM05 single point, 2 runs (12 atoms): 61 s (144 k-points) and 14 min (32 k-points, spin-polarised, light settings) on 16 vCPUs.", "The learned potential PET-OMat, finite-difference Hessian to precondition DFT's relaxation (12 atoms): 10 s on 4 vCPUs (Intel Xeon).", "VASP, AM05 relaxation (12 atoms, 32 k-points, 4 steps): 1.9 min on 16 vCPUs (AMD EPYC).", "VASP, AM05 single point with band energies (12 atoms, 60 k-points, bands at 94 k-points): 2.9 min on 16 vCPUs (Intel Xeon).", "Together these used 5.3 vCPU-hours."]}}